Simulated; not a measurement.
{"material": "KTaO₃/LaAl₀.₅Ga₀.₅O₃ on SrTiO₃(001)", "family": "junctions of perovskite oxides", "design": {"substrate": "SrTiO3", "face": "001", "first": "KTaO3", "second": "LaAl0.5Ga0.5O3"}, "junction": "KTaO₃/LaAl₀.₅Ga₀.₅O₃ on SrTiO₃(001)", "structure": "perovskite", "substrate": "SrTiO₃", "face": "(001)", "method": {"program": "dft", "version": "0.2.0 for most permittivities and relaxations of superlattices", "settings": "PAW at 520 eV. Each layer is relaxed in r²SCAN as a strained bulk crystal. Its band edges are those of a dielectric-dependent hybrid, which is PBE0 with its share of exact exchange set once to the inverse of the layer's electronic permittivity in r²SCAN. r²SCAN adds the shifts from a finer k-mesh and from spin–orbit coupling. The potentials at the atoms of an r²SCAN superlattice line up the two layers, whose middles are held while the interfaces relax, and the barriers are the mean of its two interfaces'."}, "check_against_measurements": {"summary": "The barrier for holes was compared with five measured junctions (Schafranek et al., 2011; Treske et al., 2015; Baniecki et al., 2017; Kim et al., 2019; Hoffmann et al., 2026), which are too few for a verdict. Two of the five are photoemission values that their authors think 0.3 and 0.4 eV too small, and two more junctions were left out since laboratories disagree. Its mean error was 0.58 eV in a value, more than the measured values' mean size of 0.34 eV, and 0.43 eV in a change between two junctions, which beats predicting no change (0.73 eV) only through one of the five. Two barriers calculated as 1.1 eV were measured as 0.16 and 0.30 eV, and one calculated as −0.54 eV as 0.15 eV. HSE06, which hadn't been chosen beforehand, did better on the same five, with 0.37 eV in a value and 0.16 eV in a change. The barrier for electrons did worse than predicting no change, with a mean error of 1.2 eV on six junctions, whose values were derived from valence offsets and gaps, or from tunnelling fits that their authors call underestimates (Kim et al., 2017 and 2019; Cho et al., 2021). Alloys and the gaps are unchecked.", "properties": {"barrier for holes": {"bar": "missed, with too few cases, an error in a change of 0.43 eV, against a bar of 0.35 and 0.73 for predicting no change, and an error in a value of 0.58 eV, against a bar of 0.17", "least_change_taken_as_resolved": "0.75 eV"}}, "failed": {"barrier for electrons": "an error in a change of 0.83 eV, against a bar of 0.13 and 0.27 for predicting no change"}}, "warnings": "An alloy is one small ordered cell, the interfaces are undoped, and the atoms don't vibrate. Whether a layer could be grown, or would relax its strain, separate or take another structure, is untested. Each bulk layer keeps a centre of inversion, so a ferroelectric is calculated unpolarised. The superlattice's free planes can polarise. In five junctions with a titanate, barring their moves in the plane changed the r²SCAN line-up by up to 0.05 eV. Relaxed in the DFT code's r²SCAN, eleven alloys' lattice constants lay from 0.1% below to 0.8% above the interpolated ones, so an alloy's strains can be out by that much. Two B cations in equal amounts are in rock-salt order, whose gap may be far from a random alloy's. The layers share an AO plane at one interface and a BO₂ plane at the other, and the barriers are the mean of the two. Those planes leave no charge even where the cations' valences differ, so any electron gas is left out.", "definitions": "The barrier for electrons is the second layer's conduction edge less the first's, and that for holes is the first's valence edge less the second's. Of the four methods, the last is the result, and the only one that the check against measurements speaks of. The substrate only sets the lattice in the plane. Strain is positive under tension, against a lattice that in an alloy is interpolated linearly between calculated ones.", "barriers_from_the_first_layer_into_the_second_eV": {"r²SCAN": {"electrons": 1.874, "holes": -0.357}, "HSE06": {"electrons": 1.781, "holes": -0.299}, "dielectric-dependent hybrid": {"electrons": 1.83, "holes": -0.2}, "that hybrid with spin–orbit coupling": {"electrons": 1.978, "holes": -0.202}}, "calculated_alignment": "staggered (type II)", "layers": [{"material": "KTaO₃", "is_an_ordered_model_of_an_alloy": false, "strains_along_the_cell_vectors_in_the_plane_percent": [-2.11, -2.11], "principal_strains_in_the_plane_percent": [-2.11, -2.11], "strain_along_the_growth_percent": 0.8, "mean_bonds_A": {"Ta–O": 1.972}, "mean_B_O_B_angles_degrees": {"in the plane": 179.8, "across the plane": 180.0}, "electronic_permittivity_r2scan": 4.86, "share_of_exact_exchange": 0.206, "orbitals_of_the_edges_r2scan": {"valence": {"O 2p": 0.999}, "conduction": {"Ta 5d": 1.0}}, "gap_eV": {"r²SCAN": 2.68, "HSE06": 3.64, "dielectric-dependent hybrid": 3.999, "that hybrid with spin–orbit coupling": 3.854}, "structure_before_relaxing_A": {"symbols": ["O", "O", "O", "O", "O", "O", "O", "O", "O", "O", "O", "O", "Ta", "Ta", "Ta", "Ta", "K", "K", "K", "K"], "cell": [[5.524, 0.0, 0.0], [0.0, 5.524, 0.0], [0.0, 0.0, 8.082705]], "positions": [[1.2429, 1.5191, -0.202078], [4.0049, 1.2429, 0.202078], [1.5191, 4.2811, -0.202078], [4.2811, 4.0049, 0.202078], [0.276186, 0.0, 2.020676], [2.485814, 2.762, 2.020676], [1.2429, 1.5191, 4.24343], [4.0049, 1.2429, 3.839274], [1.5191, 4.2811, 4.24343], [4.2811, 4.0049, 3.839274], [-0.276186, 0.0, 6.062029], [3.038186, 2.762, 6.062029], [0.0, 0.0, 0.0], [2.762, 2.762, 0.0], [0.0, 0.0, 4.041352], [2.762, 2.762, 4.041352], [2.762, 0.0, 2.020676], [0.0, 2.762, 2.020676], [2.762, 0.0, 6.062029], [0.0, 2.762, 6.062029]]}, "structure_after_relaxing_A": {"symbols": ["O", "O", "O", "O", "O", "O", "O", "O", "O", "O", "O", "O", "Ta", "Ta", "Ta", "Ta", "K", "K", "K", "K"], "cell": [[5.524, 0.0, 0.0], [0.0, 5.524, 0.0], [0.0, 0.0, 8.043456]], "positions": [[1.378832, 1.383162, 8.042561], [4.140832, 1.378838, 0.000896], [1.383168, 4.145162, 8.042561], [4.145168, 4.140838, 0.000896], [0.00083, 0.000186, 2.010864], [2.76117, 2.762186, 2.010864], [1.378832, 1.383162, 4.022624], [4.140832, 1.378838, 4.020832], [1.383168, 4.145162, 4.022624], [4.145168, 4.140838, 4.020832], [5.52317, -0.000186, 6.032592], [2.76283, 2.761814, 6.032592], [0.0, 0.0, -0.0], [2.762, 2.762, -0.0], [0.0, 0.0, 4.021728], [2.762, 2.762, 4.021728], [2.761977, -3e-06, 2.010864], [2.3e-05, 2.761997, 2.010864], [2.762023, 3e-06, 6.032592], [-2.3e-05, 2.762003, 6.032592]]}}, {"material": "LaAl₀.₅Ga₀.₅O₃", "is_an_ordered_model_of_an_alloy": true, "strains_along_the_cell_vectors_in_the_plane_percent": [1.62, 1.62], "principal_strains_in_the_plane_percent": [1.62, 1.62], "strain_along_the_growth_percent": -1.57, "mean_bonds_A": {"Al–O": 1.918, "Ga–O": 1.987}, "mean_B_O_B_angles_degrees": {"in the plane": 165.9, "across the plane": 159.7}, "electronic_permittivity_r2scan": 4.49, "share_of_exact_exchange": 0.223, "orbitals_of_the_edges_r2scan": {"valence": {"O 2p": 0.94, "La 5p": 0.011, "La 5d": 0.039, "La 4f": 0.007}, "conduction": {"O 2s": 0.051, "O 2p": 0.035, "Al 3s": 0.005, "Ga 4s": 0.01, "La 5d": 0.846, "La 4f": 0.052}}, "gap_eV": {"r²SCAN": 4.197, "HSE06": 5.123, "dielectric-dependent hybrid": 5.629, "that hybrid with spin–orbit coupling": 5.631}, "structure_before_relaxing_A": {"symbols": ["O", "O", "O", "O", "O", "O", "O", "O", "O", "O", "O", "O", "Al", "Ga", "Ga", "Al", "La", "La", "La", "La"], "cell": [[5.524, 0.0, 0.0], [0.0, 5.524, 0.0], [0.0, 0.0, 7.61329]], "positions": [[1.2429, 1.5191, -0.190349], [4.0049, 1.2429, 0.190349], [1.5191, 4.2811, -0.190349], [4.2811, 4.0049, 0.190349], [0.276176, 0.0, 1.903322], [2.485824, 2.762, 1.903322], [1.2429, 1.5191, 3.996993], [4.0049, 1.2429, 3.616296], [1.5191, 4.2811, 3.996993], [4.2811, 4.0049, 3.616296], [-0.276176, 0.0, 5.709967], [3.038176, 2.762, 5.709967], [0.0, 0.0, 0.0], [2.762, 2.762, 0.0], [0.0, 0.0, 3.806645], [2.762, 2.762, 3.806645], [2.762, 0.0, 1.903322], [0.0, 2.762, 1.903322], [2.762, 0.0, 5.709967], [0.0, 2.762, 5.709967]]}, "structure_after_relaxing_A": {"symbols": ["O", "O", "O", "O", "O", "O", "O", "O", "O", "O", "O", "O", "Al", "Ga", "Ga", "Al", "La", "La", "La", "La"], "cell": [[5.524, 0.0, 0.0], [0.0, 5.524, 0.0], [0.006095, 0.0, 7.565985]], "positions": [[1.358656, 1.357081, 7.324266], [4.169997, 1.355478, 0.241702], [1.360097, 4.168522, 7.324282], [4.171439, 4.166919, 0.241718], [0.339908, 0.000295, 1.859925], [2.425139, 2.762295, 1.923067], [1.411045, 1.406522, 4.024695], [4.117609, 1.404919, 3.541274], [1.412486, 4.119081, 4.02471], [4.11905, 4.117478, 3.54129], [5.190186, -0.000295, 5.70606], [3.104956, 2.761705, 5.642917], [0.0, -0.0, 0.0], [2.762, 2.762, 0.0], [0.003047, -0.0, 3.782992], [2.765047, 2.762, 3.782992], [2.777751, -0.000713, 1.892149], [-0.012704, 2.761287, 1.890843], [2.752344, 0.000713, 5.673835], [0.018798, 2.762713, 5.675142]]}}], "superlattice": {"thicknesses_A": {"KTaO₃": 22.1, "LaAl₀.₅Ga₀.₅O₃": 24.6}, "atoms_held": [1, 3, 6, 8, 11, 14, 17, 20, 23, 26, 29, 31, 34, 36, 39, 42, 45, 48, 51, 53, 56, 59, 63, 66, 70, 73, 76, 79, 82, 85, 89, 92, 95, 98, 102, 105, 108, 111, 115, 118], "structure_before_relaxing_A": {"symbols": ["O", "O", "O", "O", "O", "O", "O", "O", "O", "O", "O", "O", "O", "O", "O", "O", "O", "O", "O", "O", "O", "O", "O", "O", "O", "O", "O", "O", "O", "O", "O", "O", "O", "Ta", "Ta", "Ta", "Ta", "Ta", "Ta", "Ta", "Ta", "Ta", "Ta", "Ta", "K", "K", "K", "K", "K", "K", "K", "K", "K", "K", "K", "O", "O", "O", "O", "O", "O", "O", "O", "O", "O", "O", "O", "O", "O", "O", "O", "O", "O", "O", "O", "O", "O", "O", "O", "O", "O", "O", "O", "O", "O", "O", "O", "O", "O", "O", "O", "O", "O", "O", "Al", "Al", "Al", "Ga", "Ga", "Ga", "Ga", "Ga", "Ga", "Ga", "Al", "Al", "Al", "La", "La", "La", "La", "La", "La", "La", "La", "La", "La", "La", "La", "La"], "cell": [[5.524, 0.0, 0.0], [0.0, 5.524, 0.0], [0.019809, 0.0, 46.708955]], "positions": [[1.398641, 1.383162, 46.70806], [1.378832, 1.383162, 8.042561], [1.378832, 1.383162, 16.086017], [4.140832, 1.378838, 8.044352], [4.140832, 1.378838, 16.087808], [1.402977, 4.145162, 46.70806], [1.383168, 4.145162, 8.042561], [1.383168, 4.145162, 16.086017], [4.145168, 4.140838, 8.044352], [4.145168, 4.140838, 16.087808], [5.52483, 0.000186, 2.010864], [5.52483, 0.000186, 10.05432], [5.52483, 0.000186, 18.097776], [2.76117, 2.762186, 2.010864], [2.76117, 2.762186, 10.05432], [2.76117, 2.762186, 18.097776], [1.378832, 1.383162, 4.022624], [1.378832, 1.383162, 12.06608], [1.378832, 1.383162, 20.109536], [4.140832, 1.378838, 4.020832], [4.140832, 1.378838, 12.064288], [4.140832, 1.378838, 20.107744], [1.383168, 4.145162, 4.022624], [1.383168, 4.145162, 12.06608], [1.383168, 4.145162, 20.109536], [4.145168, 4.140838, 4.020832], [4.145168, 4.140838, 12.064288], [4.145168, 4.140838, 20.107744], [5.52317, 5.523814, 6.032592], [5.52317, 5.523814, 14.076048], [2.76283, 2.761814, 6.032592], [2.76283, 2.761814, 14.076048], [2.76283, 2.761814, 22.119504], [0.0, 0.0, -0.0], [5.524, 0.0, 8.043456], [5.524, 0.0, 16.086912], [2.762, 2.762, 8.043456], [2.762, 2.762, 16.086912], [5.524, 0.0, 4.021728], [5.524, 0.0, 12.065184], [5.524, 0.0, 20.10864], [2.762, 2.762, 4.021728], [2.762, 2.762, 12.065184], [2.762, 2.762, 20.10864], [2.761977, 5.523997, 2.010864], [2.761977, 5.523997, 10.05432], [2.761977, 5.523997, 18.097776], [5.524023, 2.761997, 2.010864], [5.524023, 2.761997, 10.05432], [5.524023, 2.761997, 18.097776], [2.762023, 3e-06, 6.032592], [2.762023, 3e-06, 14.076048], [5.523977, 2.762003, 6.032592], [5.523977, 2.762003, 14.076048], [5.523977, 2.762003, 22.119504], [1.354085, 1.357081, 23.769282], [1.36018, 1.357081, 31.335267], [1.366275, 1.357081, 38.901252], [4.171521, 1.355478, 24.252703], [4.177616, 1.355478, 31.818688], [4.183711, 1.355478, 39.384673], [4.169997, 1.355478, 0.241702], [1.355526, 4.168522, 23.769298], [1.361621, 4.168522, 31.335283], [1.367716, 4.168522, 38.901268], [4.172963, 4.166919, 24.252719], [4.179058, 4.166919, 31.818704], [4.185153, 4.166919, 39.384689], [4.171439, 4.166919, 0.241718], [0.341432, 0.000295, 25.870926], [0.347527, 0.000295, 33.436911], [0.353622, 0.000295, 41.002896], [2.426663, 2.762295, 25.934068], [2.432758, 2.762295, 33.500053], [2.438853, 2.762295, 41.066038], [1.412569, 1.406522, 28.035696], [1.418664, 1.406522, 35.601681], [1.424759, 1.406522, 43.167666], [4.119133, 1.404919, 27.552275], [4.125228, 1.404919, 35.11826], [4.131323, 1.404919, 42.684245], [1.41401, 4.119081, 28.035711], [1.420105, 4.119081, 35.601696], [1.4262, 4.119081, 43.167681], [4.120574, 4.117478, 27.552291], [4.126669, 4.117478, 35.118276], [4.132764, 4.117478, 42.684261], [5.185615, 5.523705, 22.151076], [5.19171, 5.523705, 29.717061], [5.197805, 5.523705, 37.283046], [5.2039, 5.523705, 44.849031], [3.10648, 2.761705, 29.653918], [3.112575, 2.761705, 37.219903], [3.11867, 2.761705, 44.785888], [5.525524, 0.0, 24.011001], [5.531619, 0.0, 31.576986], [5.537714, 0.0, 39.142971], [2.763524, 2.762, 24.011001], [2.769619, 2.762, 31.576986], [2.775714, 2.762, 39.142971], [2.762, 2.762, 0.0], [5.528571, 0.0, 27.793993], [5.534666, 0.0, 35.359978], [5.540761, 0.0, 42.925963], [2.766571, 2.762, 27.793993], [2.772666, 2.762, 35.359978], [2.778761, 2.762, 42.925963], [2.779275, 5.523287, 25.90315], [2.78537, 5.523287, 33.469135], [2.791465, 5.523287, 41.03512], [5.51282, 2.761287, 25.901844], [5.518915, 2.761287, 33.467829], [5.52501, 2.761287, 41.033814], [2.747773, 0.000713, 22.118851], [2.753868, 0.000713, 29.684836], [2.759963, 0.000713, 37.250821], [2.766058, 0.000713, 44.816806], [0.020322, 2.762713, 29.686143], [0.026417, 2.762713, 37.252128], [0.032512, 2.762713, 44.818113]]}, "structure_after_relaxing_A": {"symbols": ["O", "O", "O", "O", "O", "O", "O", "O", "O", "O", "O", "O", "O", "O", "O", "O", "O", "O", "O", "O", "O", "O", "O", "O", "O", "O", "O", "O", "O", "O", "O", "O", "O", "Ta", "Ta", "Ta", "Ta", "Ta", "Ta", "Ta", "Ta", "Ta", "Ta", "Ta", "K", "K", "K", "K", "K", "K", "K", "K", "K", "K", "K", "O", "O", "O", "O", "O", "O", "O", "O", "O", "O", "O", "O", "O", "O", "O", "O", "O", "O", "O", "O", "O", "O", "O", "O", "O", "O", "O", "O", "O", "O", "O", "O", "O", "O", "O", "O", "O", "O", "O", "Al", "Al", "Al", "Ga", "Ga", "Ga", "Ga", "Ga", "Ga", "Ga", "Al", "Al", "Al", "La", "La", "La", "La", "La", "La", "La", "La", "La", "La", "La", "La", "La"], "cell": [[5.524, 0.0, 0.0], [0.0, 5.524, 0.0], [0.019809, 0.0, 46.708955]], "positions": [[1.38312, 1.375292, 46.470964], [1.378832, 1.383162, 8.042561], [1.388053, 1.373003, 16.072232], [4.140832, 1.378838, 8.044352], [4.148736, 1.386366, 16.098057], [1.412979, 4.150356, 46.478893], [1.383168, 4.145162, 8.042561], [1.372942, 4.133738, 16.074455], [4.145168, 4.140838, 8.044352], [4.136447, 4.147687, 16.08961], [5.605756, -0.005309, 2.033632], [5.52483, 0.000186, 10.05432], [5.556273, -0.00232, 18.09539], [2.687249, 2.750815, 2.044645], [2.76117, 2.762186, 10.05432], [2.730038, 2.769928, 18.09087], [1.374244, 1.368192, 4.066485], [1.378832, 1.383162, 12.06608], [1.265587, 1.501434, 20.14877], [4.147396, 1.368641, 4.008965], [4.140832, 1.378838, 12.064288], [3.97587, 1.209836, 20.097177], [1.373301, 4.141747, 4.06391], [1.383168, 4.145162, 12.06608], [1.567843, 4.329736, 20.230837], [4.147128, 4.142351, 4.006804], [4.145168, 4.140838, 12.064288], [4.287457, 4.008316, 20.047331], [5.508145, 5.519922, 6.049111], [5.52317, 5.523814, 14.076048], [2.772737, 2.759243, 6.049144], [2.76283, 2.761814, 14.076048], [2.871729, 2.751328, 22.037897], [-0.033154, -0.015055, 0.130448], [5.524, 0.0, 8.043456], [5.526303, -0.002047, 16.083204], [2.762, 2.762, 8.043456], [2.760052, 2.76104, 16.072775], [5.525565, -0.006441, 4.098032], [5.524, 0.0, 12.065184], [5.515657, 0.00212, 20.121931], [2.753068, 2.755143, 3.967859], [2.762, 2.762, 12.065184], [2.770171, 2.766547, 20.101366], [2.766166, 5.51247, 2.017889], [2.761977, 5.523997, 10.05432], [2.76159, 5.519811, 18.063879], [5.509394, 2.750091, 2.019517], [5.524023, 2.761997, 10.05432], [5.522905, 2.751638, 18.062987], [2.761622, -0.003226, 6.041698], [2.762023, 3e-06, 14.076048], [5.521207, 2.758599, 6.041713], [5.523977, 2.762003, 14.076048], [5.537261, 2.771573, 22.202629], [1.444973, 1.292433, 23.910671], [1.36018, 1.357081, 31.335267], [1.357892, 1.366951, 38.898431], [4.162692, 1.334593, 24.193567], [4.177616, 1.355478, 31.818688], [4.17802, 1.35046, 39.371418], [4.123755, 1.348605, 0.020624], [1.430242, 4.226411, 23.912094], [1.361621, 4.168522, 31.335283], [1.376792, 4.177457, 38.901541], [4.143862, 4.21925, 24.178267], [4.179058, 4.166919, 31.818704], [4.191743, 4.162213, 39.373155], [4.168361, 4.105465, 0.031496], [0.278897, -0.00173, 25.897569], [0.347527, 0.000295, 33.436911], [0.345584, -0.006682, 40.970475], [2.47257, 2.763943, 25.958369], [2.432758, 2.762295, 33.500053], [2.452559, 2.741567, 41.047408], [1.434598, 1.393435, 28.030113], [1.418664, 1.406522, 35.601681], [1.49552, 1.322249, 43.118136], [4.146837, 1.430658, 27.578971], [4.125228, 1.404919, 35.11826], [4.205434, 1.470297, 42.687504], [1.41442, 4.115515, 28.031988], [1.420105, 4.119081, 35.601696], [1.347215, 4.040417, 43.110026], [4.124678, 4.121711, 27.580245], [4.126669, 4.117478, 35.118276], [4.063553, 4.186395, 42.678945], [5.385786, 5.530235, 22.072309], [5.196429, 5.52749, 29.725901], [5.197805, 5.523705, 37.283046], [5.280212, 5.514621, 44.776968], [3.102891, 2.765125, 29.66445], [3.112575, 2.761705, 37.219903], [3.059786, 2.777464, 44.751317], [5.565627, 0.005682, 24.036852], [5.531619, 0.0, 31.576986], [5.535499, 0.003821, 39.124798], [2.752194, 2.768369, 24.039368], [2.769619, 2.762, 31.576986], [2.778598, 2.765785, 39.130501], [2.762093, 2.746794, 0.074517], [5.519268, 0.002922, 27.807511], [5.534666, 0.0, 35.359978], [5.554157, -0.005035, 42.862946], [2.782163, 2.765167, 27.807107], [2.772666, 2.762, 35.359978], [2.764859, 2.756464, 42.906834], [2.754403, 5.534109, 25.944679], [2.78537, 5.523287, 33.469135], [2.789806, 5.548658, 41.009187], [5.51857, 2.772717, 25.863141], [5.518915, 2.761287, 33.467829], [5.531802, 2.783402, 41.00839], [2.790062, 0.009215, 22.363594], [2.754527, -0.003165, 29.691315], [2.759963, 0.000713, 37.250821], [2.779841, -0.036462, 44.776878], [0.020425, 2.759359, 29.670146], [0.026417, 2.762713, 37.252128], [-0.011561, 2.735252, 44.778107]]}}, "run_times": ["r²SCAN relaxation of a strained layer in the DFT code, 4 runs (20 atoms): 23 to 114 s each on 16 vCPUs (AMD EPYC, Intel Xeon).", "r²SCAN bands and permittivity of a strained layer in the DFT code, 2 runs (20 atoms): 53 to 101 s each on 16 vCPUs (AMD EPYC, Intel Xeon).", "r²SCAN, HSE06, dielectric-dependent hybrid and spin–orbit levels of a strained layer in the DFT code, 2 runs (20 atoms): 190 to 199 s each on 16 vCPUs (Intel Xeon).", "r²SCAN relaxation of the superlattice (120 atoms): 253 s on 16 vCPUs (Intel Xeon)."]}